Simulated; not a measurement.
{"material": "amorphous SiO₂/largely crystalline HfO₂ with an oxide layer of 75% Ag and 25% Ti", "family": "dipole layers between amorphous silica and largely crystalline hafnia", "design": {"dopant": "Ag", "codopant": "Ti", "share": 25}, "added_cations_1e14_per_cm2": {"Ag": 5.44, "Ti": 1.81}, "method": "Learned potentials made this structure. NEP89 quenched the two films, and PET-MAD relaxed them, and then, with every mass set to 25 u, melted the middle of the stack at 5000 K, held it at 3200 K for 4.5 ps, cooled it to 1400 K in 9 ps and then to 100 K, and relaxed it. r²SCAN at 500 eV (PAW, Γ point, dipole correction) then relaxed it for up to 12 steps, towards 0.12 eV/Å. Atoms tagged 0 stayed where the potentials put them, and those tagged 2 moved as one body. The undoped stacks' and crystalline oxides' values were calculated beforehand in the DFT code, with the same PAW files. A threshold shift is the vacuum step of a blank, which is the same stack with a layer of HfO₂, less this stack's.", "check_against_measurements": "This method missed its check: for six elements, differences between mean shifts were 0.32 V off, where 0.25 was allowed and predicting no change gives 0.44. That supports a large change's direction, and not its size. The other quantities are unchecked. No measured shift was compared for Ag. Measured with Ti alone, in other stacks: about +0.25 V for 1 nm of its oxide (Maeng et al., Applied Physics Letters 96, 082905, 2010).", "limits": "There is no silicon channel, gate metal or fixed charge, and the layer was put at the interface by hand. The potentials have no explicit long-range electrostatics. PET-MAD's energies favour large dipoles more than r²SCAN's do, so it probably exaggerates differences between layers. The slab's free faces can set its gap. The melt's height is fixed by an assumed volume for each oxide, which the added thickness mostly repeats.", "note": "This is one small glass. Its step scatters from glass to glass by 0.6 to 1.2 V, depending on the layer, so only the mean of many is a prediction. A state's shares are as the DFT code divides it among the atoms, and another division would give other shares.", "zero_of_the_shifts": "The blank only adds HfO₂ to HfO₂, which should shift nothing, yet its vacuum step lies 0.26 ± 0.05 V from that of the stack with no layer, for an unknown cause. So the zero of these shifts is unsure by about that much, and those from the blank were mostly more negative than the measured ones.", "threshold_shift_of_all_cells_V": {"mean": -0.882, "standard_error": 0.079, "cells": 122, "mean_from_the_stack_with_no_layer": -0.603}, "r2SCAN": {"vacuum_step_hafnia_less_silica_eV": -0.694, "slab_gap_eV": 2.04, "highest_filled_state_shares": {"Si": 0.0, "O": 0.42, "Hf": 0.04, "Ag": 0.54, "Ti": 0.0}, "lowest_empty_state_shares": {"Si": 0.02, "O": 0.37, "Hf": 0.04, "Ag": 0.38, "Ti": 0.2}, "threshold_shift_V": -0.679, "largest_force_left_eV_per_angstrom": 0.266, "dopants": {"Ag": {"effective_coordination_number": 3.82, "oxygen_bond_angstrom": 2.369, "share_of_its_oxygens_on_Si": 0.38, "share_of_its_oxygens_on_Hf": 0.67}, "Ti": {"effective_coordination_number": 3.93, "oxygen_bond_angstrom": 1.832, "share_of_its_oxygens_on_Si": 0.38, "share_of_its_oxygens_on_Hf": 0.62}}, "Si_O_Si_bridges": 46, "oxygens_on_one_Si": 5, "O_O_bonds": 0}, "structure_from_the_learned_potentials": {"cell_angstrom": [10.5, 10.5, 29.0], "elements": "Si Si Si O Si O Si O O O O Si Si Si Si O O Si O Si Si O O Si O Si O O Si O O Si O Si O Si Si O Si Si Si O O O O O O O O Si O O O O Si O O O O O O O O O O O O O O O O O O Hf Hf O O O O O O O O O Hf O O O O O O O O Hf O O O Hf O Hf O O Hf O Hf Hf Hf O O O Hf O O Hf Hf O O Hf O O Hf Hf O O O Hf Hf O O Hf Hf O Hf O O O O Hf Hf O O Hf O O Ag Ti O O O O Ag O Ti O Ag Ag O Ag Ag", "tags": "101111000111011101011101101001101000010001110000010101001001000001010111211112112111222122212111221211221122222222112222112121111211212112121221111111111111111", "positions_angstrom": [[2.846, 6.526, 11.735], [4.583, 10.281, 6.41], [5.652, 5.873, 11.324], [0.944, 0.6, 11.515], [8.166, 0.839, 13.152], [8.229, 3.967, 10.379], [7.96, 3.932, 8.796], [3.571, 0.845, 5.653], [2.392, 4.998, 7.915], [2.041, 2.5, 12.605], [5.834, 6.766, 9.994], [8.49, 6.312, 12.487], [2.43, 1.911, 6.169], [2.568, 1.103, 11.68], [4.368, 3.174, 10.619], [2.918, 0.786, 10.111], [4.439, 0.126, 8.013], [1.673, 3.799, 11.671], [9.932, 1.533, 7.669], [9.094, 3.558, 11.675], [10.085, 10.428, 11.031], [4.378, 6.265, 12.264], [4.771, 2.489, 9.191], [2.921, 9.114, 13.515], [5.448, 4.314, 10.97], [3.667, 1.329, 8.815], [3.021, 6.54, 10.117], [2.744, 3.464, 5.741], [8.448, 7.494, 6.967], [8.683, 7.084, 13.905], [1.803, 9.339, 14.605], [3.612, 7.319, 6.698], [1.858, 5.319, 12.261], [7.721, 10.218, 6.229], [0.664, 5.128, 6.049], [2.115, 6.365, 8.746], [6.062, 6.389, 8.436], [8.405, 2.252, 12.344], [2.249, 4.91, 6.29], [8.604, 1.15, 8.522], [9.87, 1.815, 6.065], [2.815, 3.743, 10.493], [10.397, 8.979, 10.358], [9.072, 6.908, 11.05], [9.361, 3.34, 5.728], [0.924, 1.578, 5.6], [7.606, 2.42, 8.338], [9.434, 7.773, 8.245], [8.337, 8.736, 5.927], [9.96, 7.527, 9.781], [4.711, 6.505, 7.576], [4.267, 2.046, 11.768], [7.852, 10.403, 7.842], [9.159, 10.269, 12.388], [9.651, 4.77, 6.471], [9.295, 4.494, 8.044], [0.655, 6.471, 9.476], [6.132, 10.405, 5.884], [3.072, 6.178, 5.641], [9.034, 4.795, 12.725], [4.128, 8.732, 6.111], [7.008, 7.414, 7.661], [8.808, 6.131, 6.137], [6.715, 4.896, 8.426], [2.352, 7.602, 7.707], [8.418, 1.182, 14.702], [8.712, 0.802, 5.486], [2.457, 7.911, 12.461], [2.51, 1.845, 7.797], [9.144, 0.802, 10.007], [6.873, 6.174, 12.316], [0.152, 3.501, 11.206], [8.713, 1.687, 23.441], [8.565, 6.939, 19.343], [8.352, 0.162, 19.38], [9.525, 7.221, 17.507], [1.811, 10.37, 17.875], [8.683, 3.437, 21.487], [7.341, 4.988, 19.076], [7.404, 0.382, 17.409], [1.029, 8.673, 23.514], [9.884, 8.484, 19.834], [6.85, 5.582, 15.898], [4.546, 6.975, 17.783], [4.838, 5.175, 21.971], [8.717, 8.679, 23.45], [8.68, 10.426, 21.495], [2.094, 1.662, 19.714], [5.958, 3.428, 21.674], [3.468, 1.679, 23.453], [8.686, 6.937, 21.485], [2.155, 5.067, 19.554], [0.713, 6.931, 21.685], [5.787, 5.336, 17.894], [2.098, 3.074, 17.627], [0.114, 1.237, 16.166], [3.469, 8.67, 23.441], [7.427, 6.928, 23.067], [4.667, 5.191, 19.693], [10.093, 5.183, 21.972], [3.176, 10.483, 12.672], [1.756, 7.078, 17.78], [7.422, 3.432, 23.067], [3.434, 6.908, 21.493], [3.081, 6.818, 19.339], [3.176, 10.426, 19.408], [10.093, 8.678, 21.984], [3.428, 10.432, 21.496], [3.429, 3.419, 21.487], [3.467, 5.166, 23.447], [10.094, 1.68, 21.979], [1.027, 1.681, 23.509], [1.024, 5.181, 23.505], [7.425, 10.43, 23.075], [8.104, 7.387, 16.006], [4.591, 8.635, 19.836], [0.706, 3.43, 21.688], [2.178, 10.426, 23.084], [6.278, 8.676, 23.499], [0.707, 10.428, 21.701], [8.674, 3.51, 19.417], [0.694, 8.668, 18.242], [6.272, 5.179, 23.496], [9.148, 9.134, 15.692], [8.714, 5.187, 23.438], [5.73, 1.564, 17.885], [3.226, 3.415, 19.275], [9.846, 1.721, 19.84], [5.011, 3.452, 17.65], [2.177, 6.922, 23.078], [5.743, 8.641, 18.182], [7.085, 7.098, 17.859], [4.837, 1.68, 21.977], [7.261, 1.958, 19.278], [6.275, 1.685, 23.5], [9.728, 5.277, 19.852], [2.068, 8.661, 19.737], [4.845, 8.674, 21.974], [0.738, 1.694, 18.086], [5.953, 10.429, 21.69], [6.712, 0.07, 13.234], [2.177, 3.426, 23.076], [5.959, 6.925, 21.676], [4.65, 10.338, 17.887], [0.672, 5.091, 17.604], [5.784, 10.013, 14.755], [4.419, 8.859, 14.158], [4.628, 1.648, 19.679], [7.298, 8.933, 19.462], [5.378, 1.016, 15.651], [10.491, 8.455, 13.826], [9.786, 10.358, 18.057], [9.039, 0.319, 16.243], [9.677, 3.215, 17.711], [1.431, 1.201, 14.486], [8.463, 4.153, 16.198], [6.476, 8.719, 15.937], [5.435, 6.662, 14.472], [4.736, 2.029, 13.864]]}, "structure_after_r2SCAN": {"cell_angstrom": [10.5, 10.5, 29.0], "elements": "Si Si Si O Si O Si O O O O Si Si Si Si O O Si O Si Si O O Si O Si O O Si O O Si O Si O Si Si O Si Si Si O O O O O O O O Si O O O O Si O O O O O O O O O O O O O O O O O O Hf Hf O O O O O O O O O Hf O O O O O O O O Hf O O O Hf O Hf O O Hf O Hf Hf Hf O O O Hf O O Hf Hf O O Hf O O Hf Hf O O O Hf Hf O O Hf Hf O Hf O O O O Hf Hf O O Hf O O Ag Ti O O O O Ag O Ti O Ag Ag O Ag Ag", "tags": "101111000111011101011101101001101000010001110000010101001001000001010111211112112111222122212111221211221122222222112222112121111211212112121221111111111111111", "positions_angstrom": [[2.929, 6.616, 11.689], [4.583, 10.281, 6.41], [5.704, 5.868, 11.332], [0.955, 0.716, 11.313], [8.402, 0.903, 13.034], [8.238, 4.004, 10.363], [7.96, 3.932, 8.796], [3.571, 0.845, 5.653], [2.392, 4.998, 7.915], [2.011, 2.624, 12.49], [5.851, 6.764, 9.996], [8.557, 6.269, 12.298], [2.43, 1.911, 6.169], [2.511, 1.191, 11.709], [4.412, 3.2, 10.606], [3.035, 0.786, 10.176], [4.439, 0.126, 8.013], [1.738, 3.914, 11.559], [9.932, 1.533, 7.669], [9.245, 3.599, 11.542], [10.148, 10.405, 10.97], [4.428, 6.278, 12.254], [4.771, 2.489, 9.191], [3.05, 9.151, 13.549], [5.522, 4.306, 10.98], [3.667, 1.329, 8.815], [3.055, 6.611, 10.073], [2.744, 3.464, 5.741], [8.448, 7.494, 6.967], [8.975, 7.172, 13.547], [2.147, 8.896, 14.821], [3.612, 7.319, 6.698], [1.895, 5.434, 12.19], [7.721, 10.218, 6.229], [0.664, 5.128, 6.049], [2.115, 6.365, 8.746], [6.062, 6.389, 8.436], [8.642, 2.264, 12.182], [2.249, 4.91, 6.29], [8.604, 1.15, 8.522], [9.87, 1.815, 6.065], [2.915, 3.858, 10.43], [10.47, 8.932, 10.352], [9.008, 6.834, 10.84], [9.361, 3.34, 5.728], [0.924, 1.578, 5.6], [7.606, 2.42, 8.338], [9.434, 7.773, 8.245], [8.337, 8.736, 5.927], [9.992, 7.516, 9.732], [4.711, 6.505, 7.576], [4.28, 2.104, 11.782], [7.852, 10.403, 7.842], [9.352, 10.259, 12.385], [9.651, 4.77, 6.471], [9.295, 4.494, 8.044], [0.665, 6.44, 9.454], [6.132, 10.405, 5.884], [3.072, 6.178, 5.641], [9.161, 4.793, 12.639], [4.128, 8.732, 6.111], [7.008, 7.414, 7.661], [8.808, 6.131, 6.137], [6.715, 4.896, 8.426], [2.352, 7.602, 7.707], [8.615, 1.377, 14.563], [8.712, 0.802, 5.486], [2.618, 8.057, 12.352], [2.51, 1.845, 7.797], [9.126, 0.721, 9.977], [6.943, 6.141, 12.308], [0.251, 3.663, 10.964], [9.45, 1.762, 22.87], [9.305, 7.026, 18.808], [9.018, 0.207, 18.877], [10.176, 7.316, 16.912], [2.439, 10.468, 17.29], [9.419, 3.513, 20.915], [8.079, 5.047, 18.512], [7.804, 0.076, 17.118], [1.765, 8.748, 22.943], [10.656, 8.548, 19.214], [7.464, 5.619, 15.494], [5.239, 7.069, 17.208], [5.574, 5.25, 21.399], [9.453, 8.754, 22.879], [9.417, 10.502, 20.923], [2.761, 1.761, 19.125], [6.694, 3.504, 21.103], [4.204, 1.755, 22.881], [9.422, 7.012, 20.914], [2.87, 5.102, 18.914], [1.449, 7.007, 21.114], [6.484, 5.411, 17.399], [2.831, 3.023, 16.959], [0.726, 1.224, 15.525], [4.205, 8.746, 22.87], [8.163, 7.004, 22.496], [5.372, 5.299, 19.176], [10.83, 5.258, 21.401], [2.921, 10.641, 12.895], [2.452, 7.066, 17.187], [8.158, 3.508, 22.496], [4.17, 6.984, 20.921], [3.797, 6.883, 18.75], [3.804, 10.476, 18.863], [10.83, 8.753, 21.412], [4.164, 10.507, 20.925], [4.165, 3.495, 20.916], [4.203, 5.241, 22.876], [10.83, 1.756, 21.408], [1.763, 1.756, 22.938], [1.76, 5.256, 22.933], [8.161, 10.506, 22.504], [8.61, 7.452, 15.561], [5.285, 8.718, 19.302], [1.442, 3.506, 21.117], [2.914, 10.502, 22.513], [7.014, 8.751, 22.927], [1.443, 10.503, 21.13], [9.428, 3.608, 18.836], [1.4, 8.681, 17.515], [7.009, 5.255, 22.925], [9.583, 9.234, 15.14], [9.45, 5.262, 22.866], [6.363, 1.622, 17.419], [3.925, 3.476, 18.688], [10.548, 1.787, 19.278], [5.657, 3.537, 17.174], [2.913, 6.998, 22.506], [6.518, 8.828, 17.729], [7.736, 7.201, 17.433], [5.573, 1.755, 21.405], [8.018, 2.057, 18.607], [7.011, 1.761, 22.928], [10.475, 5.35, 19.279], [2.766, 8.707, 19.059], [5.581, 8.75, 21.403], [1.365, 1.756, 17.538], [6.689, 10.505, 21.119], [6.93, 0.19, 12.997], [2.914, 3.502, 22.504], [6.695, 7.0, 21.105], [5.203, 10.392, 17.372], [1.38, 5.125, 16.838], [6.086, 10.088, 14.502], [4.649, 9.071, 13.91], [5.323, 1.708, 19.167], [8.038, 8.925, 19.114], [5.856, 1.203, 15.335], [11.035, 7.846, 13.773], [10.399, 10.455, 17.493], [9.682, 0.368, 15.749], [10.391, 3.277, 17.107], [3.018, 1.295, 15.12], [9.052, 4.012, 15.455], [6.906, 8.722, 15.457], [5.408, 6.754, 14.647], [5.134, 2.291, 13.679]]}, "run_times": ["melt and quench of 2 cells with the learned potential PET-MAD, 64 runs (159 atoms): 2,038 to 5,096 s each on 4 vCPUs (AMD EPYC, Intel Xeon).", "r²SCAN relaxation, 122 runs (159 atoms): 91 to 1,051 s each on 16 vCPUs (AMD EPYC, Intel Xeon).", "HSE06 single point, 4 runs (159 atoms): 439 to 852 s each on 16 vCPUs (AMD EPYC, Intel Xeon)."]}